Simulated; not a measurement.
{"formula": "Hf3Nb3Al2", "space_group": "Pmmm", "property": "Bader charges", "method": {"name": "r²SCAN, with Bader's analysis of the density", "program": "our DFT code", "known_error": "In our tests on over 100 crystals, our DFT code's and VASP's mean charges of an element differed by 0.01 e in the median, and by about 0.3 e at most, in perchlorates, where our DFT code's match a calculation with all the electrons."}, "notes": ["Sites are numbered by element in the order of the structure's list, and are given only where an element's atoms differ by 0.05 e or more.", "A Bader charge is not an oxidation state: in a salt it's usually smaller, and in an alloy it also counts how the atoms share the space.", "Our own script averages the atoms' charges, and gives any maximum of the density on a bond between two like atoms of a non-metal or metalloid to those atoms.", "Electrons between the atoms, as in an electride, count as an atom's unless the density has a maximum there.", "The values leave out spin–orbit coupling."], "structure": {"cell": {"a": 4.344, "b": 4.614, "c": 7.498}, "sites": [["Hf", "1a", 0, 0, 0], ["Hf", "1c", 0, 0, 0.5], ["Hf", "1f", 0.5, 0.5, 0], ["Nb", "1h", 0.5, 0.5, 0.5], ["Nb", "2r", 0, 0.5, 0.257], ["Al", "2s", 0.5, 0, 0.254]], "relaxed_in": "r²SCAN", "starting_structure": "a calculated one from the Alexandria database"}, "values": {"mean_charges_e": {"Hf": 0.73, "Nb": -0.26, "Al": -0.71}, "charges_of_unlike_sites_e": {"Hf1": 0.72, "Hf2": 0.83, "Hf3": 0.64, "Nb1": -0.06, "Nb2": -0.36}, "mean_basin_volumes_Å3": {"Hf": 17.3, "Nb": 20.2, "Al": 19.0}}, "ground_state": {"method": "r²SCAN", "program": "our DFT code", "energy_above_hull_meV_per_atom": 52, "magnetic_order": "none"}, "run_times": {"this_property": ["Our DFT code, r²SCAN single point with Bader charges (8 atoms, 630 k-points): 44 s on 4 vCPUs (AMD EPYC)."]}}